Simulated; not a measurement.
{"formula": "NaScP2S6", "space_group": "Fdd2", "property": "spin–orbit splittings at the band edges", "method": {"name": "r²SCAN with spin–orbit coupling", "program": "dft", "known_error": "In our tests on 11 semiconductors with no atom heavier than tellurium, r²SCAN's split-off energies were typically 5% under the measured ones (in Carrier and Wei, arXiv:cond-mat/0403409), while its gaps are usually too narrow, and its spin splittings have had only one test against measurement (Sakano et al., arXiv:1205.3005)."}, "notes": ["The bands, and so the gap, were made self-consistent with spin–orbit coupling, with no atom moved.", "Coordinates of k are in the reciprocal axes of the conventional cell.", "The remaining notes are on the crystal's structure and ground state.", "The gap in r²SCAN is typically 20 to 30% too narrow, by our tests."], "values": {"r²SCAN_gap_without_the_coupling_eV": 2.99, "r²SCAN_gap_with_the_coupling_eV": 2.99, "valence_top_at": "near k = (0.42, 0.29, 0.04)", "conduction_bottom_at": "Γ", "valence_spin_splitting_meV": 3, "conduction_spin_splitting_meV": 0, "conduction_spin_splitting_coefficient_α_eV_Å": "under 0.05"}, "structure": {"cell": {"a": 8.277, "b": 11.262, "c": 21.775}, "sites": [["Na", "8a", 0, 0, 0], ["Sc", "8a", 0, 0, 0.3351], ["P", "16b", 0.1093, 0.4421, 0.6731], ["S", "16b", -0.0024, 0.2712, 0.8489], ["S", "16b", 0.0259, 0.2356, 0.5026], ["S", "16b", 0.0258, 0.2733, 0.667]], "relaxed_in": "r²SCAN", "starting_structure": "a calculated one from the Open Quantum Materials Database"}, "ground_state": {"method": "r²SCAN", "program": "dft", "energy_above_hull_meV_per_atom": 0, "magnetic_order": "none"}, "notes_on_the_results": {"notes": ["Without the coupling, neither edge is a threefold level that lies clear of the other bands, so no split-off energy is given.", "Spins at the valence edge: the band's two branches lie 3.4 meV apart. The edge lies 0.187 Å⁻¹ from the zone-boundary point k = (0.5, 0.5, 0.5), where time reversal makes them meet, and 26 meV higher than the band there. That is more than the splitting, so the edge has been moved by something else, and no linear coefficient describes it.", "Spins at the conduction edge: the band's two branches lie within 1 meV of each other. Near Γ they have no splitting that is linear in k, or one with a coefficient under 0.05 eV Å."]}, "run_times": {"this_property": ["r²SCAN+SOC single point with band energies (20 atoms, 24 k-points, with a search for the band edges over many further k-points): 83 s on 16 vCPUs (AMD EPYC)."]}}